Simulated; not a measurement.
{"formula": "Sr5Au2Zn", "space_group": "I4/mcm", "property": "plasma frequency and Fermi velocity", "method": {"name": "r²SCAN", "program": "The DFT code and BoltzTraP2 26.3.1", "known_error": "In our tests on 28 metals, its plasma frequencies missed the measured ones by 13% in the median and were mostly too high, most of all in the magnets Fe and FeSn, at 1.7 and 2.6 times the measured."}, "notes": ["BoltzTraP2 interpolated the bands from 657 irreducible k-points. The sums over the Fermi surface are at 300 K, without spin–orbit coupling. The plasma frequency is Drude's, unscreened. All electrons are taken to have one mean free path λ, which isn't calculated. Correlations that make electrons heavier are left out.", "These are the figures of the magnetic order that is given, and can change much with that order."], "caution": "The crystal's structure or ground state is in some doubt; see the notes after the results.", "values": {"plasma_frequency_eV": 2.26, "rms_fermi_velocity_1e5_m_per_s": 3.55, "resistivity_times_mean_free_path_1e-16_ohm_m2": 35.9, "lowest_plasma_frequency_eV": 2.07, "highest_plasma_frequency_eV": 2.34, "resistivity_times_mean_free_path_along_best_axis_1e-16_ohm_m2": 33.3, "resistivity_times_mean_free_path_along_worst_axis_1e-16_ohm_m2": 42.3, "spin_polarisation_of_current_percent": -15}, "structure": {"cell": {"a": 8.42, "c": 15.567}, "sites": [["Sr", "4c", 0, 0, 0], ["Sr", "16l", 0.1681, 0.6681, 0.1404], ["Au", "8h", 0.3728, 0.8728, 0], ["Zn", "4a", 0, 0, 0.25]], "relaxed_in": "r²SCAN", "starting_structure": "a calculated one from the Alexandria database"}, "ground_state": {"method": "r²SCAN", "program": "dft", "energy_above_hull_meV_per_atom": 7, "magnetic_order": "ferromagnetic"}, "notes_on_the_results": {"notes": ["The plasma frequency is 2.34 eV in the ab plane and 2.07 along c, with a root mean square of 2.26.", "The resistivity times λ is 33.3 × 10⁻¹⁶ Ω m² in the ab plane and 42.3 along c, with a harmonic mean of 35.9.", "The mean plasma frequency is 1.47 eV for the majority spin and 1.71 eV for the minority spin, which add in squares. In these sums the two spins have 0.24 and 0.29 states per eV and atom, with root-mean-square velocities of 3.44 and 3.63 × 10⁵ m/s. With one relaxation time, the current's spin polarisation is 15%, in favour of the minority spin.", "The remaining notes are on the crystal's structure and ground state.", "DFT often gives a metal weak moments that the real one lacks, so this one's may not be real."]}, "run_times": {"this_property": ["r²SCAN single point with band energies, 10 runs (16 atoms, 200 k-points, spin-polarised): from 42 s (bands at 20 k-points) to 6.8 min (bands at 320 k-points) on 16 vCPUs, summing to 27 min.", "BoltzTraP2, band interpolation and Boltzmann transport, 5 runs (16 atoms): from 3 s (18 bands, 20 irreducible k-points) to 9 s (19 bands, 657 irreducible k-points) on 4 vCPUs (AMD EPYC), summing to 26 s.", "Together these used 7.2 vCPU-hours."]}}